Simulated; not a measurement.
{"formula": "InTaO4", "space_group": "P2/c", "property": "vacancy", "of": {"defect": "In vacancy", "charge": 0}, "method": {"name": "r²SCAN supercell, relaxed in a fixed cell", "program": "dft", "known_error": "In 25 pure metals the vacancy's energy was 0.3 eV from the measured one on average and up to 1.1 eV off, and five vacancies other than O's in compounds with a gap were 0.2 to 1.1 eV too low; no alloy or metallic compound was checked, and of magnetic compounds only two oxides, whose O vacancies were 0.3 and 0.9 eV too high."}, "notes": ["It is in a supercell of 96 atoms that repeats every 11.3 Å.", "In the compound the chemical potential of In is at most its element's, and wherever it is lower, the vacancy costs less by as much.", "Only the neutral defect was calculated, though in a crystal with a gap a charged one may cost less.", "The values leave out spin–orbit coupling.", "The remaining notes are on the crystal's structure and ground state.", "In a wide-gap oxide of Ti, V, Nb, Ta, Mo or W, the gap in r²SCAN is typically 0 to 15% below the measured edge of absorption, by our tests."], "caution": "Some of these results are doubtful; see the notes after them.", "values": {"formation_energy_with_its_atom_put_in_its_element_eV": 9.46, "the_same_with_no_atom_moved_eV": 11.49, "element_as": "tetragonal In (space group I4/mmm)", "change_of_net_moment_muB": 1.0}, "structure": {"cell": {"a": 4.842, "b": 5.799, "c": 5.168, "beta": 91.31}, "sites": [["In", "2e", 0, 0.1771, 0.25], ["Ta", "2f", 0.5, 0.6732, 0.25], ["O", "4g", 0.2404, 0.1202, 0.5993], ["O", "4g", 0.2856, 0.397, 0.0633]], "relaxed_in": "r²SCAN", "starting_structure": "a measured one from the Crystallography Open Database"}, "ground_state": {"method": "r²SCAN", "program": "dft", "energy_above_hull_meV_per_atom": 0, "magnetic_order": "none"}, "notes_on_the_results": {"notes": ["Relaxing moves the nearest atoms: 6 O by between 0.14 Å inwards and 0.20 Å outwards. That counts only the distance from the site, and the whole move is up to 0.80 Å. The distances that shorten by 0.4 Å or more, to under 3.6 Å, are 1 O–O from 2.83 to 1.31 Å, 2 O–Ta from 3.88 to 3.28 Å, 2 In–O from 3.60 to 3.06 Å and 2 O–O from 4.19 to 3.39 Å.", "The crystal's gap in r²SCAN is 4.26 eV, and the vacancy leaves 1.0 empty states in it, about 1.1 eV above the valence band.", "Many real oxides, nitrides and halides trap a hole on one or two anions beside a cation's vacancy, and a functional without exact exchange tends to spread it. So such a vacancy's empty levels may lie much deeper in the gap, and nothing here shows that it is a shallow acceptor.", "A learned potential (PET-OMat) gave DFT its first guess. It also pushed the atoms around this vacancy to look for other minima, and the lowest that it reached in that way led DFT to the form that counts. Such a search can miss a still lower one. Four further starting structures for DFT had a new bond between two of the vacancy's anions. Those gave no clearly lower form. Also relaxed: the same site from a starting structure with bonded anions, 0.05 eV higher (its largest move is O's 1.58 Å, its shortest new contact is O–O at 1.32 Å and its highest filled level lies about 0.5 eV above the valence band); the same site from a starting structure with bonded anions, 0.36 eV higher (its largest move is O's 1.43 Å, its shortest new contact is O–O at 1.32 Å and its highest filled level lies about 0.4 eV above the valence band); the same site from a starting structure with bonded anions, 0.82 eV higher (its largest move is O's 1.89 Å, its shortest new contact is O–O at 1.34 Å and its highest filled level lies about 0.8 eV above the valence band); the same site from its first guess, 1.14 eV higher."]}, "run_times": {"this_property": ["The learned potential PET-OMat, relaxations of a supercell with a vacancy (95 atoms, 1 defect position): 1.8 min on 16 vCPUs (AMD EPYC).", "r²SCAN relaxation in a fixed cell, 13 runs (4 k-points): from 29 s (95 atoms, 5 steps) to 1.8 min (95 atoms, spin-polarised, 10 steps) on 16 vCPUs (AMD EPYC), summing to 13 min.", "r²SCAN single point, 16 runs (95 atoms, spin-polarised): from 25 s (4 k-points) to 2.2 min (16 k-points) on 16 vCPUs (AMD EPYC), summing to 13 min.", "r²SCAN single point, 2 runs (12 atoms): 9 s (32 k-points) and 9 s (128 k-points) on 4 vCPUs (AMD EPYC).", "Together these used 7.5 vCPU-hours.", "Its runs, timed or not, include those on the perfect crystal, but not any shared ones behind its element's energy."]}}